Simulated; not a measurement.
{"material": "amorphous Ge₃₀Sb₁₆As₈Te₄₆", "family": "selector and phase-change alloys", "design": {"base": "Te", "second": "As", "second_percent": 8, "third": "Sb", "third_percent": 16, "fourth": "Ge", "fourth_percent": 30}, "nominal_atomic_percent": {"As": 8.0, "Ge": 30.0, "Sb": 16.0, "Te": 46.0}, "method": "One cell of this glass, which learned potentials quenched from the melt and DFT then relaxed. One cell's values scatter about the glass's. The melts were cooled under a load, which was chosen to bring six trial glasses near their measured densities. So fast a quench leaves more disorder than a real glass has, and the composition may really crystallise or unmix. VASP then calculated the cells in r²SCAN+rVV10 at one k-point, without spin. A cell counts as relaxed if no force is over 0.15 eV/Å. A learned potential proposes how the ions follow a strain or a field, and directions in which it slides are pinned. That can leave one cell's modulus a fifth too high. The moduli are Voigt's averages, an upper bound. Neighbours are counted within 0.4 Å of the sum of their covalent radii but not across four-membered rings, and their means are over the atoms. The mean bond length averages each kind of bond's median. The formation energy is from the elements' crystals and molecules, whose runs had their own cutoff and k-meshes, with no correction. The electrons' responses are plain r²SCAN's. The spectrum is of independent electrons on a finer mesh, with the empty bands raised by HSE06's shift. Tauc's line is fitted where α is 100,000 to 400,000 per cm. The index is at 1550 nm, from that spectrum alone. The index leaves out the defects' absorption, below the Tauc gap or under 0.25 eV in r²SCAN. A nearly gapless cell's index can be a fifth from the others'.", "check_against_measurements": {"summary": "Against measurements on chalcogenide films and glasses, this method's mean error, and its root-mean-square error in a change, were: density 3% low and 4% (32 cases, and 1 with no value); Young's modulus 14% low and 20% (32 cases); index 7% high and 11% (18 cases); dielectric constant κ 4% high and 24% (8 cases, and 2 with no value); Tauc gap 22% low and 29% (27 cases). Over amorphous materials of all sorts, they were 1% high and 2% for 50 bond lengths, and 1% high and 13% for 53 coordination numbers. Between like materials the Tauc gap did no better than predicting no change. There were too few cases to judge dielectric constant κ. No formation energy or thermal conductivity was compared.", "properties": {"density": {"bar": "met", "least_change_taken_as_resolved": "10%"}, "Young's modulus": {"bar": "missed, with an error in a change of 20%, against a bar of 13% and 44% for predicting no change", "least_change_taken_as_resolved": "22%"}, "refractive index": {"bar": "missed, with an error in a change of 11%, against a bar of 3.5% and 22% for predicting no change", "least_change_taken_as_resolved": "13%"}, "mean bond length": {"bar": "missed, with an error in a change of 2.7% among films, against a bar of 2% and 22% for predicting no change", "least_change_taken_as_resolved": "4%"}, "mean coordination number": {"bar": "missed, with an error in a change of 13% (15% among films), against a bar of 10% and 69% for predicting no change", "least_change_taken_as_resolved": "17%"}}, "failed": {"Tauc gap, between like materials": "an error in a change of 29%, against a bar of 9% and 24% for predicting no change"}}, "atoms_in_the_cell": {"As": 8, "Ge": 30, "Sb": 16, "Te": 46}, "density_g_per_cm3": 5.691, "youngs_modulus_gpa": 27.507, "mean_coordination": 2.88, "mean_bond_length_angstrom": 2.736, "formation_energy_ev_per_atom": 0.059, "refractive_index": 4.955, "tauc_gap_ev": 0.45, "bulk_modulus_gpa": 21.498, "shear_modulus_gpa": 10.688, "hse06_gap_between_levels_at_gamma_ev": 0.341, "failures": ["It gave no response to a field. Its gap in r²SCAN is under 0.25 eV, which is too narrow for a finite field."], "structure_from_the_learned_potential": {"cubic_cell_side_angstrom": 14.469, "positions_angstrom": {"As": [[8.382, 0.986, 0.75], [3.273, 5.063, 2.554], [5.221, 0.917, 1.374], [10.685, 12.628, 0.571], [12.829, 6.183, 7.014], [11.258, 13.176, 2.921], [2.756, 1.267, 1.734], [12.27, 2.972, 9.453]], "Ge": [[7.156, 10.488, 0.229], [12.428, 12.148, 7.957], [12.335, 2.055, 1.124], [10.058, 9.177, 9.069], [7.489, 2.166, 12.778], [7.78, 10.184, 5.907], [10.663, 0.518, 14.326], [9.494, 0.539, 2.977], [4.166, 11.35, 10.811], [9.284, 9.21, 0.776], [10.75, 2.569, 7.541], [8.502, 12.825, 9.806], [2.589, 4.994, 7.045], [1.326, 7.87, 10.576], [2.36, 4.259, 10.26], [11.278, 8.217, 6.992], [3.663, 10.246, 13.047], [6.616, 11.412, 2.452], [5.101, 7.112, 9.789], [3.943, 10.755, 5.732], [13.97, 8.02, 2.015], [1.984, 4.413, 4.617], [3.401, 13.99, 7.625], [0.976, 11.808, 9.618], [13.683, 3.328, 12.558], [12.281, 5.44, 9.343], [4.635, 3.152, 9.87], [5.683, 13.645, 3.084], [12.046, 11.623, 11.504], [1.205, 13.351, 1.566]], "Sb": [[10.756, 9.458, 3.002], [0.82, 10.263, 5.147], [5.582, 5.869, 3.619], [7.131, 3.967, 6.991], [2.944, 7.594, 1.772], [9.063, 6.454, 12.883], [4.456, 13.877, 13.749], [2.803, 3.529, 0.086], [10.039, 0.289, 11.748], [8.486, 3.636, 1.391], [0.803, 7.03, 14.349], [14.298, 1.487, 5.732], [5.465, 8.449, 14.078], [9.584, 3.075, 11.214], [12.959, 11.579, 14.067], [6.514, 10.918, 9.53]], "Te": [[1.127, 9.608, 12.836], [6.938, 12.591, 13.111], [2.819, 9.809, 9.123], [11.027, 8.431, 13.43], [6.655, 4.868, 9.838], [9.943, 6.4, 9.945], [5.659, 12.349, 7.184], [13.88, 4.006, 4.44], [0.817, 7.213, 7.485], [13.786, 5.861, 11.448], [10.067, 4.721, 6.292], [7.521, 0.176, 4.759], [12.955, 9.921, 9.707], [9.502, 11.032, 11.545], [0.001, 4.1, 0.639], [1.774, 2.317, 12.047], [13.524, 0.29, 2.769], [2.983, 13.674, 10.338], [0.809, 12.832, 7.108], [11.835, 6.716, 2.605], [6.691, 3.302, 3.876], [12.457, 14.02, 10.447], [0.208, 13.74, 13.566], [7.921, 7.018, 1.156], [7.392, 8.487, 8.15], [5.797, 1.078, 11.103], [4.574, 2.29, 7.366], [9.687, 11.802, 7.59], [12.48, 10.27, 5.795], [0.2, 2.58, 8.379], [6.215, 4.171, 13.823], [8.441, 1.695, 8.342], [10.774, 2.861, 3.196], [4.792, 6.432, 6.295], [1.14, 7.526, 4.077], [11.664, 0.531, 6.231], [9.319, 8.006, 5.051], [3.451, 13.024, 4.347], [6.77, 8.416, 11.568], [2.994, 1.982, 4.326], [10.69, 4.174, 13.686], [3.313, 6.307, 11.804], [3.581, 11.639, 0.833], [8.906, 11.665, 3.707], [5.649, 9.506, 3.984], [14.359, 10.725, 2.377]]}}, "structure_relaxed_by_dft": {"cubic_cell_side_angstrom": 14.568, "positions_angstrom": {"As": [[8.413, 1.004, 0.641], [3.392, 5.364, 2.528], [5.278, 1.002, 1.374], [10.761, 12.668, 0.625], [12.691, 6.038, 6.816], [11.442, 13.259, 2.925], [2.801, 1.407, 1.73], [12.44, 2.951, 9.455]], "Ge": [[7.083, 10.536, 0.299], [12.6, 12.117, 7.915], [12.453, 1.998, 0.795], [10.177, 9.135, 9.051], [7.596, 2.287, 12.908], [7.759, 10.204, 5.898], [10.725, 0.423, 14.35], [9.566, 0.498, 2.957], [4.347, 11.552, 10.997], [9.223, 9.267, 0.772], [10.943, 2.522, 7.547], [8.631, 12.788, 9.688], [2.651, 5.196, 6.984], [1.382, 8.105, 10.761], [2.045, 4.291, 10.537], [11.337, 8.187, 6.936], [3.717, 10.477, 13.193], [6.544, 11.488, 2.512], [5.059, 7.107, 9.984], [3.845, 11.046, 5.769], [13.802, 8.323, 1.783], [2.059, 4.593, 4.562], [3.262, 14.144, 7.793], [1.046, 11.816, 9.847], [13.712, 3.377, 13.067], [12.408, 5.404, 9.273], [4.5, 3.003, 10.115], [5.718, 13.802, 3.102], [12.138, 11.671, 11.549], [1.128, 13.247, 1.505]], "Sb": [[10.717, 9.535, 2.982], [1.057, 9.658, 5.735], [5.723, 6.024, 3.637], [7.042, 4.128, 7.258], [2.762, 7.895, 1.925], [8.937, 6.426, 13.028], [4.587, 14.01, 13.865], [2.876, 3.665, 0.139], [10.063, 0.192, 11.769], [8.574, 3.623, 1.499], [0.813, 7.27, 14.395], [14.521, 1.421, 5.718], [5.346, 8.551, 14.168], [9.761, 3.039, 11.452], [13.004, 11.529, 14.18], [6.534, 11.048, 9.446]], "Te": [[1.206, 9.947, 12.839], [7.044, 12.63, 13.28], [3.004, 9.893, 9.366], [10.947, 8.469, 13.493], [6.542, 4.793, 10.08], [10.123, 6.453, 10.042], [5.58, 12.612, 7.249], [14.066, 3.914, 4.44], [1.051, 7.396, 7.529], [14.036, 5.709, 11.328], [10.438, 4.745, 6.248], [7.569, 0.235, 4.772], [13.158, 10.008, 9.719], [9.588, 10.981, 11.459], [0.155, 4.548, 0.807], [1.691, 2.277, 12.377], [13.537, 0.275, 2.616], [3.044, 13.82, 10.482], [0.992, 12.617, 7.211], [11.784, 6.763, 2.397], [6.708, 3.415, 3.937], [12.459, 14.06, 10.409], [0.113, 13.713, 13.606], [7.925, 7.014, 1.092], [7.598, 8.427, 8.353], [6.013, 0.966, 11.303], [4.782, 2.337, 7.484], [9.842, 11.706, 7.552], [12.699, 10.169, 5.783], [0.266, 2.368, 8.457], [6.26, 4.304, 13.834], [8.576, 1.793, 8.324], [10.94, 2.794, 3.027], [4.893, 6.526, 6.339], [0.669, 7.456, 3.879], [11.86, 0.516, 6.161], [9.329, 8.027, 5.057], [3.443, 13.296, 4.345], [6.742, 8.463, 11.692], [3.114, 2.17, 4.259], [10.835, 4.262, 13.851], [3.263, 6.387, 11.98], [3.579, 11.791, 0.92], [8.86, 11.694, 3.779], [5.457, 9.657, 4.08], [14.449, 10.935, 2.463]]}}, "run_times": ["melt and quench on a learned NEP in LAMMPS, and an anneal on PET-MAD-S 1.6, 6 runs (100 atoms): 952 to 1,288 s each on 4 vCPUs (Intel Xeon).", "r²SCAN+rVV10 relaxation in VASP, 6 runs (100 atoms): 384 to 2,692 s each on 16 vCPUs (AMD EPYC, Intel Xeon).", "r²SCAN response to a field in VASP, with no result, 2 runs: 97 to 98 s each on 16 vCPUs (AMD EPYC).", "r²SCAN+rVV10 elastic constants in VASP, 6 runs (100 atoms): 564 to 1,400 s each on 16 vCPUs (AMD EPYC, Intel Xeon).", "HSE06 levels in VASP, 4 runs (100 atoms): 175 to 285 s each on 16 vCPUs (AMD EPYC, Intel Xeon).", "r²SCAN optical spectrum in VASP, 4 runs (100 atoms): 346 to 753 s each on 16 vCPUs (AMD EPYC, Intel Xeon).", "r²SCAN response to a field in VASP, 2 runs (100 atoms): 1,489 to 4,175 s each on 16 vCPUs (AMD EPYC, Intel Xeon).", "r²SCAN+rVV10 force constants in VASP, 2 runs (100 atoms): 583 to 1,769 s each on 16 vCPUs (AMD EPYC, Intel Xeon)."]}